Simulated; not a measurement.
{"step": "HI* + O* → OH* + I*", "face": "Al₃Ti(110)", "about": "Part of a network of reactions for the thermal atomic layer deposition of Al3Ti on itself. The slab was cut from the crystal at rev-vdW-DF2's lattice (a = 3.833, c = 8.610 Å), and is 8.1 Å thick, with its lowest 57% of atoms held and Al outermost. In rev-vdW-DF2 it had the lowest surface energy of 23 endings of 9 low-index faces that aren't polar, each in its smallest cell, at chemical potentials midway between those of the film's equilibria with its two neighbouring solids. In rev-vdW-DF2's tests of this slab with Cl, CO and an adatom, a finer k-mesh than the energies' moved an energy of adsorption by up to 0.03 eV (1.9%), a wider cell (where the site was the same) by 0.007 eV (0.5%), and more held layers by 0.07 eV (4.5%), where the percentages are of those energies' mean size.", "method": "Plane-wave PAW DFT in our DFT code. rev-vdW-DF2 made the structures and vibrations, from starts that learned potentials proposed, and r²SCAN+rVV10, optB88-vdW and RPBE are single points on those structures. optB88-vdW is close kin to rev-vdW-DF2, so their agreement shows little, and RPBE has no dispersion, so it binds large fragments too weakly. A star marks what is adsorbed. Each fragment is alone in its cell on a clean face, where a film that grows is crowded and rough. Energies are electronic, with no zero-point energy unless they say so. The slab is Al66Ti18, with its lowest 48 atoms held, in a cell of 1.40 nm² by 25 Å, with a dipole correction. Its k-mesh is 2×2 shifted for structures and 3×3 shifted for energies, which are extrapolated from a Gaussian smearing of 0.2 eV. Each energy had a search for lower electronic states. rev-vdW-DF2's also tested for a magnet, and the other methods have spin only where it found one. Wavenumbers are with the slab held still, so by the reduced mass the stretch of a bond to one of its atoms is too low, by up to about half where that atom is much the lighter. Reactants and products are each at their lowest found, and apart, from runs that aren't among those timed here. Atoms count as bonded within 1.22 times the sum of their covalent radii plus 0.1 Å, and hollows of different stacking aren't told apart.", "search": "The learned potential PET-MAD began 18 scans and 40 guesses with the bonds half made, and refined the lowest, which it also tried at 24 other places. Another learned potential climbed from 32 copies of the lowest tops. DFT tried 2 of the lowest paths, and a lower one may exist. Moves between sites and conformers are taken to be faster than the step. One calculator jumped between all these structures, which is the likely cause of any warning on its trajectory's energy.", "known_errors": ["Against 15 barriers of small molecules on Ru, Rh, Ir and NiAl, derived from measurements (three are those of functionals that match molecular beams, one of them RPBE), the mean absolute error was 0.41 eV (46% of the mean size) in rev-vdW-DF2, 0.50 (55%) in r²SCAN+rVV10, 0.35 (39%) in optB88-vdW and 0.16 (18%) in RPBE. On average rev-vdW-DF2 put the 7 from the gas 0.56 eV (77%) too low, the 5 splittings on the surface 0.29 eV (31%) too low and the 3 recombinations 0.28 eV (22%) too high. In rev-vdW-DF2, 29 differences between them of over 0.2 eV (0.87 on average) were 58% off, and 86% had the right sign. So rev-vdW-DF2 missed our pass mark (0.2 eV and 25%, with differences under 50% off and 85% right in sign). RPBE met it. Trends between faces are barely tested. No measured case had a halogen, a precursor or a large ligand, or was on Mo or a silicide.", "A random 162 steps were searched again on PET-MAD alone, about three times as hard and from another seed. In rev-vdW-DF2 its top was over 0.1 eV lower (about 14% of a typical barrier) in 24, and that much higher in 11. Only 10 of the lower ones were converged saddles that lead to the products, and those were at most 0.5 eV lower.", "As a test of the program alone, VASP made r²SCAN+rVV10 single points on the same structures for 1099 steps of smaller fragments without spin. Its barriers differed from our DFT code's by a mean 0.004 eV (0.6% of their mean size), and by at most 0.03."], "outcome": "The top is a saddle that was converged on DFT's forces, with a negative curvature along its mode. DFT relaxations from its two sides gave the structures before and after it. Those could stop at 0.05 eV/Å, so either may be a shelf and no true minimum.", "top_above_the_reactants_eV": {"rev-vdW-DF2": -0.01, "r²SCAN+rVV10": -0.04, "optB88-vdW": -0.01, "RPBE": 0.02, "range": "0.06 eV, of values near zero (0.03 eV without RPBE)"}, "reaction_energy_eV": {"rev-vdW-DF2": -0.71, "r²SCAN+rVV10": -0.85, "optB88-vdW": -0.64, "RPBE": -0.85, "range": "0.21 eV, 28% of their mean size (0.21 eV without RPBE)", "signs": "agree"}, "rates": {"about": "By transition-state theory, at kT/h over the highest in free energy of the top and the two sides, with no tunnelling, diffusion or count of equivalent paths. Where two fragments meet, a constant is per site, and is to be multiplied by both coverages. The adsorbate's atoms vibrate harmonically on a rigid slab, with imaginary modes and those under 50 cm⁻¹ raised to that, which understates the entropy of what is loosely bound.", "°C": [200, 300, 400], "forward": {"rev-vdW-DF2_zero_point_change_to_the_top_eV": -0.01, "rev-vdW-DF2_prefactor_over_the_top_at_300_°C_per_s": "4.2e+12", "log10_rate_constant_per_s": {"rev-vdW-DF2": [12.8, 12.8, 12.8], "r²SCAN+rVV10": [13.0, 13.0, 13.0], "optB88-vdW": [12.9, 12.8, 12.8], "RPBE": [12.6, 12.6, 12.6], "range": [0.4, 0.4, 0.4], "range_without_RPBE": [0.2, 0.2, 0.2]}}, "backward": {"rev-vdW-DF2_zero_point_change_to_the_top_eV": -0.14, "rev-vdW-DF2_prefactor_over_the_top_at_300_°C_per_s": "1.2e+13", "log10_rate_constant_per_s": {"rev-vdW-DF2": [7.0, 8.1, 8.9], "r²SCAN+rVV10": [5.6, 7.1, 8.0], "optB88-vdW": [7.8, 8.8, 9.5], "RPBE": [5.3, 6.7, 7.7], "range": [2.5, 2.1, 1.8], "range_without_RPBE": [2.2, 1.7, 1.5]}}}, "in_rev-vdW-DF2": {"apart": {"HI*": "no bond to the slab", "O*": "O to 2 Al and 1 Ti", "I*": "I to 2 Al", "OH*": "O to 2 Al"}, "along_the_path": {"before": {"eV_against_the_top_on_the_structures_mesh": -0.06, "parting_I1–H2_Å": 1.74, "forming_H2–O3_Å": 2.89, "bonded": "O to 2 Al and 1 Ti"}, "top": {"eV_against_the_top_on_the_structures_mesh": 0.0, "parting_I1–H2_Å": 1.65, "forming_H2–O3_Å": 2.32, "bonded": "O to 2 Al and 1 Ti"}, "after": {"eV_against_the_top_on_the_structures_mesh": -0.85, "parting_I1–H2_Å": 2.77, "forming_H2–O3_Å": 0.99, "bonded": "I to 2 Al; O to 2 Al"}}, "at_the_top": {"bonds_to_the_slab_Å": {"O3–Al(s)": [1.79, 1.79], "O3–Ti(s)": [2.17]}, "own_bonds_Å": {"I1–H2": 1.65}, "bader_charge_e": -1.69, "bader_charges_e": {"I1": -0.02, "H2": -0.03, "O3": -1.65}, "work_function_eV": {"clean": 4.3, "with_it": 4.36}, "d_band_centre_of_the_bonded_atoms_when_clean_eV": 1.23, "largest_move_of_a_slab_atom_Å": 0.18, "wavenumbers_cm-1": "251i 11 16 36 242 256 421 584 2028", "structure_Å": "I1 0.00 0.00 3.37; H2 -0.98 -0.15 2.06; O3 -1.87 1.36 0.53; Ti(s) -1.87 0.03 -1.17; Al(s) -0.37 2.20 0.03; Al(s) -3.37 2.19 0.03"}}, "notes": ["In r²SCAN+rVV10 the top lies below the reactants or the products, so the barrier is only the rise to the higher of those."], "run_times": ["a search for a fragment's poses with the learned potential PET-MAD (86 atoms): 128 s on 16 vCPUs (AMD EPYC).", "a search for a step's saddles with the learned potential PET-MAD (87 atoms): 1,507 s on 16 vCPUs (AMD EPYC).", "rev-vdW-DF2 search for a saddle and its ends in our DFT code, with the learned potential PET-MAD choosing the steps, 2 runs (87 atoms): 102 to 1,471 s each on 16 vCPUs (AMD EPYC).", "rev-vdW-DF2 relaxation of a slab in our DFT code (84 atoms): 22 s on 16 vCPUs (AMD EPYC).", "rev-vdW-DF2 single point on a slab in our DFT code, with a search for lower electronic states, 3 runs (84 to 87 atoms): 16 to 228 s each on 16 vCPUs (AMD EPYC).", "r²SCAN+rVV10 single point on a slab in our DFT code, with a search for lower electronic states, 2 runs (84 to 87 atoms): 87 to 195 s each on 16 vCPUs (AMD EPYC).", "optB88-vdW single point on a slab in our DFT code, with a search for lower electronic states, 2 runs (84 to 87 atoms): 23 to 80 s each on 16 vCPUs (AMD EPYC).", "RPBE single point on a slab in our DFT code, with a search for lower electronic states, 2 runs (84 to 87 atoms): 21 to 31 s each on 16 vCPUs (AMD EPYC).", "searches for saddles and their ends with a learned potential, and not DFT (87 atoms): 9 s on one shared H100.", "rev-vdW-DF2 force constants of an adsorbate by finite differences in our DFT code (87 atoms): 329 s on 16 vCPUs (AMD EPYC)."]}